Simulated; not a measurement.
{"reaction": "[MnF₅(H₂O)]²⁻ + F⁻ ⇌ [MnF₆]³⁻ + H₂O", "what": "Binding of F⁻, to give Mn(III) with 6 × fluoride, at a net charge of −3", "ligand": {"name": "fluoride", "as_a_neutral_molecule": "HF", "SMILES_without_its_movable_protons,_and_with_its_donors_numbered": "[F-:1]"}, "about": "An equilibrium in water at 25 °C and infinite dilution, of the sort that decides what wet etches, cleans and polishes dissolve and keep in solution. A complex here has one central atom, and is given in its lowest form found, with whatever number of bound waters that has. Ions and ligands are crossed to fill series, so many of these species would really precipitate, polymerise or react further, or form too slowly to be seen, and none of that is considered.", "series": ["Binding of F⁻, to give M(III) with 6 × fluoride, at a net charge of −3", "Binding of L, with a charge of −1, to give Mn(III) with 6 × L, at a net charge of −3", "Binding of F⁻, to give Mn(III) with n × fluoride, at a net charge of +3 − n"], "method": {"solvent": "There are two models of the water, both inside a continuum. The fuller one gives each solute 12 explicit outer waters, beyond any that are bound to its centre. The other has no outer waters. The continuum has no hydrogen bonds, and hydrates small or highly charged ions too weakly, so without outer waters a reaction that neutralises charge is often too favourable by many powers of ten.", "structures": "The learned potential OrbMol-v2, with a cheap continuum and corrections from DFT, searched the number of bound waters, the donors, the protons' places, the shape and the conformation. The lowest forms were then relaxed in B3LYP-D4 by PySCF, in C-PCM water with SMD's radii, with def2-SVP on H to F, def2-TZVP on heavier atoms (less the main groups' f functions), and diffuse functions on N, chalcogens and halogens. They were ranked by their free energy in ωB97M-V, the main method, less 8 kJ/mol for each bound water, which is our estimate of its gain from outer waters. The lowest was given outer waters, as were any close second and any likely form with one or two more bound waters, which may last only among outer ones. The lowest of those was then taken, by that method and the potential's vibrations, or by DFT's own where those were in doubt. It's used in every method. The model with no outer waters uses the form from which that cluster was begun, which needn't be its own lowest. Except under its clusters, a species is described below as it is with no outer waters.", "outer_waters": "The learned potential searched about 250 arrangements of the outer waters on that form, and B3LYP-D4 relaxed the whole of the likeliest cluster in which the solute keeps its protons and ligands. Its vibrations are from one-sided differences of DFT's forces, less the potential's estimate of their anharmonic error. A solute X has the chemical potential of X(H₂O)₁₂, less that of (H₂O)₁₂ at a twelfth of the liquid's concentration. One minimum so stands for the liquid's many arrangements. Bound waters may come off as it relaxes, which leaves more than 12 outer ones, and those further ones are subtracted at water's own chemical potential. The solute's conformation isn't searched again among the waters, so it may keep an inner hydrogen bond that they would really open. A free ligand, or an ion with only water's ligands, usually has the mean of two or three independent searches. Any CCSD(T) value with outer waters is ωB97M-V's, plus what CCSD(T) changes in the reaction without them, in which each proton is for this counted as H₃O⁺ less H₂O. There is none if a species has another form among the waters.", "free_energies": "All methods share the terms for nuclear motion: a rigid rotor with B3LYP-D4's unscaled harmonic vibrations, from differences of its forces, with Grimme's free-rotor entropy for modes under about 100 cm⁻¹. Small imaginary wavenumbers, which waters' nearly free turns often give, count as real. The terms include the spin's multiplicity and the symmetry number, which for a complex and its clusters is that of its donors on the nearest ideal polyhedron, halved if it's chiral and its ligand isn't. A linear complex has the whole molecule's, if that is larger. Other forms, conformers and orbital degeneracy aren't counted. Solutes are at 1 mol/L, and water is the pure liquid.", "stand_ins": "So it searched again, with a closed-shell element standing in for the centre, for the forms and outer waters of [MnF₅]²⁻, and for the forms and outer waters of [MnF₆]³⁻. DFT relaxed both results with the real element, and the second was taken if it was clearly lower or a new form.", "energies": "Final energies are single points by PySCF, in the def2-TZVPD basis with density fitting, in SMD's continuum of water at 25 °C, with SMD18's radii for Br and I and at least 2 Å for each metal. Elements past Kr have def2's scalar-relativistic core potentials, and there is no other relativity, no spin–orbit coupling and no counterpoise correction. The second continuum is C-PCM, with 1.2 times the van der Waals radii (1.32 Å for H, and at least 2.4 Å for metals) and no surface tensions. The values in a vacuum are on the same structures. There most ions with two or more negative charges don't bind their last electrons, which only the basis holds in. Open shells are unrestricted. Several fillings of the centre's open shell were tried where its levels lie close.", "water": "With outer waters, a water molecule's chemical potential is the step from (H₂O)₁₂ to (H₂O)₁₃, by the means of about 16 searches of each. Without them, it's that of one molecule in the continuum, at 55.34 mol/L.", "properties": "Charges, spins and Wiberg's bond orders are of ωB97M-V's orbitals in SMD, in intrinsic atomic orbitals that are built on the free atoms' Hartree–Fock orbitals. The frontier levels are that calculation's too, where the lowest empty one is often a diffuse state, and the dipole is about the centre of mass.", "tests": "Of 464 species that were searched again with twice the starts, 13 came out over 14 kJ/mol lower with outer waters, which is 2.5 powers of ten in a constant, and 13 as much higher. The largest fall was 25 kJ/mol. Of 925 searches of outer waters on ions that had several, 1 ended over 25 kJ/mol above their middle one, or the lower of two. Such a stray is left out, but wouldn't be noticed in a complex with a ligand, which nearly always has only one. In 189 reactions with no outer waters, ωB97M-V/def2-QZVPPD was 2.9 kJ/mol from the main method on average (4.2% of their free energies' mean size). In 189 reactions with no outer waters, ωB97M-V by Psi4 was 0.9 kJ/mol from the main method on average (1.3% of their free energies' mean size).", "runs": "The runs below include those on rival forms, whose warnings needn't apply to the forms that are used."}, "results": [{"model": "with 12 outer waters", "equation": "[MnF₅(H₂O)]²⁻ + F⁻ ⇌ [MnF₆]³⁻ + H₂O", "known_error": "Against 553 binding constants that were measured, or follow from measured constants, ωB97M-V's values with 12 outer waters were 2.5 powers of ten off on average (50% of their mean size), with a mean error of +1.8. The other methods' average misses were: PBE0-D3(BJ) 3.3, r²SCAN-D4 2.9, CCSD(T) 2.5 (on 131). Between like-charged cases that differ only in the ion or the ligand, the 2741 changes were off by 67% of their measured mean size, and 92% of the 1754 of a power of ten or more had the right sign. Within one oxidation state, the 2708 changes were off by 67% of their measured mean size, and 92% of the 1736 of a power of ten or more had the right sign. The check of ωB97M-V, whose marks were 2 powers of ten, 50% and 85%, was missed. For the 270 with a ligand that we class, like this one, as binding by one donor, the mean error was +0.3, with a standard deviation of 1.9. For the 4 with this ion, the mean error was −0.1. For the 44 with this ligand, the mean error was +0.1, with a standard deviation of 1.5. Too few have this case's charges to give an error for those.", "scatter": "Independent searches of one solute's outer waters scatter by about 6 kJ/mol, which here is a standard deviation of about 1.5 in the value.", "log₁₀ K of binding": {"ωB97M-V": -4.2, "PBE0-D3(BJ)": -5.0, "r²SCAN-D4": -5.3}, "agreement": "The 3 methods agree in sign, and span 1.1, or 26% of ωB97M-V's value. They share the structures and the model of the water, whose errors aren't in that spread."}, {"model": "with no outer waters", "equation": "[MnF₅]²⁻ + F⁻ ⇌ [MnF₆]³⁻", "known_error": "Against 553 binding constants that were measured, or follow from measured constants, ωB97M-V's values with no outer waters were 9.3 powers of ten off on average (185% of their mean size), with a mean error of +9.3. The other methods' average misses were: PBE0-D3(BJ) 10.0, r²SCAN-D4 10.1, LC-ωPBE-D3(BJ) 10.4, CCSD(T) 9.1 (on 188). Between like-charged cases that differ only in the ion or the ligand, the 2741 changes were off by 121% of their measured mean size, and 93% of the 1754 of a power of ten or more had the right sign. Within one oxidation state, the 2708 changes were off by 120% of their measured mean size, and 93% of the 1736 of a power of ten or more had the right sign. The check of ωB97M-V, whose marks were 2 powers of ten, 50% and 85%, was missed. For the 270 with a ligand that we class, like this one, as binding by one donor, the mean error was +6.9, with a standard deviation of 5.1. For the 4 with this ion, the mean error was +18.1. For the 44 with this ligand, the mean error was +14.4, with a standard deviation of 3.7. Too few have this case's charges to give an error for those.", "log₁₀ K of binding": {"ωB97M-V": 0.9, "PBE0-D3(BJ)": -0.8, "r²SCAN-D4": 0.5, "LC-ωPBE-D3(BJ)": -1.2}, "agreement": "The 4 methods differ in sign, and span 2.1. They share the structures and the model of the water, whose errors aren't in that spread.", "in_another_continuum": {"ωB97M-V in C-PCM": -0.5}}], "free_energy's_parts_kJ_per_mol": {"ωB97M-V energy in a vacuum": 631.5, "ωB97M-V SMD solvation": -667.0, "B3LYP-D4 nuclear motion, with spin and symmetry": 30.0, "total with no outer waters": -5.4, "ωB97M-V change to the model with outer waters": 29.6, "total with 12 outer waters": 24.2}, "species": [{"species": "[MnF₅]²⁻", "spin": "quintet", "spins_tried": ["quintet"], "ωB97M-V_⟨S²⟩": 6.025, "coordination_number": 5, "shape": "square pyramidal", "bonds_to_the_centre": [{"donor": "F", "B3LYP-D4_lengths_Å": [1.864, 1.865, 1.865, 1.865, 2.016], "ωB97M-V_bond_orders": [0.43, 0.43, 0.43, 0.43, 0.28]}], "ωB97M-V_charges_e": {"Mn": 1.77, "F, on average": -0.75}, "ωB97M-V_spin_on_the_centre": 3.77, "ωB97M-V_levels_eV": {"highest filled": -9.811, "lowest empty": 0.176}, "ωB97M-V_dipole_D": 3.2, "ωB97M-V_SMD_solvation_energy_kJ_per_mol": -880.6, "B3LYP-D4_zero_point_energy_kJ_per_mol": 22.6, "B3LYP-D4_symmetric_stretch_of_the_bonds_to_the_centre_cm⁻¹": 512, "symmetry_number": 4, "searched": {"relaxations by the learned potential": 352, "constitutions ranked by DFT": 7, "forms that DFT began to relax": 16}, "other_forms": [{"form": "[MnF₅(H₂O)]²⁻", "spin": "quintet", "shape": "octahedral", "donors": {"F": 5, "H₂O": 1}, "free_energy_above_it_with_no_outer_waters_kJ_per_mol": {"ωB97M-V": 5.4, "PBE0-D3(BJ)": 11.2, "r²SCAN-D4": 7.8, "LC-ωPBE-D3(BJ)": 12.0}}], "its_clusters_with_outer_waters": [{"its_form_in_this_cluster": {"form": "[MnF₅(H₂O)]²⁻", "spin": "quintet", "shape": "octahedral", "donors": {"F": 5, "H₂O": 1}}, "hydrogen_bonds_given_to_the_outer_waters": 1, "hydrogen_bonds_taken_from_them": 8, "ωB97M-V_charge_on_them_e": -0.41, "B3LYP-D4_bonds_to_the_centre_Å": {"F": [1.861, 1.863, 1.867, 1.892, 2.14], "H₂O": [2.324]}, "ωB97M-V_chemical_potential_less_that_with_no_outer_waters_kJ_per_mol": -62.6}]}, {"species": "F⁻", "spin": "singlet", "ωB97M-V_most_negative_donor's_charge_e": -1.0, "ωB97M-V_levels_eV": {"highest filled": -10.196, "lowest empty": 3.901}, "ωB97M-V_dipole_D": 0.0, "ωB97M-V_SMD_solvation_energy_kJ_per_mol": -358.7, "B3LYP-D4_zero_point_energy_kJ_per_mol": 0.0, "symmetry_number": 1, "its_clusters_with_outer_waters": [{"hydrogen_bonds_given_to_the_outer_waters": 0, "hydrogen_bonds_taken_from_them": 5, "ωB97M-V_charge_on_them_e": -0.36, "ωB97M-V_chemical_potential_less_that_with_no_outer_waters_kJ_per_mol": -73.5}, {"hydrogen_bonds_given_to_the_outer_waters": 0, "hydrogen_bonds_taken_from_them": 4, "ωB97M-V_charge_on_them_e": -0.35, "ωB97M-V_chemical_potential_less_that_with_no_outer_waters_kJ_per_mol": -68.4}, {"hydrogen_bonds_given_to_the_outer_waters": 0, "hydrogen_bonds_taken_from_them": 4, "ωB97M-V_charge_on_them_e": -0.33, "ωB97M-V_chemical_potential_less_that_with_no_outer_waters_kJ_per_mol": -70.5}]}, {"species": "[MnF₆]³⁻", "spin": "quintet", "spins_tried": ["quintet"], "ωB97M-V_⟨S²⟩": 6.024, "coordination_number": 6, "shape": "octahedral", "bonds_to_the_centre": [{"donor": "F", "B3LYP-D4_lengths_Å": [1.894, 1.894, 1.895, 1.895, 2.155, 2.158], "ωB97M-V_bond_orders": [0.4, 0.4, 0.4, 0.39, 0.19, 0.19]}], "ωB97M-V_charges_e": {"Mn": 1.79, "F, on average": -0.8}, "ωB97M-V_spin_on_the_centre": 3.79, "ωB97M-V_levels_eV": {"highest filled": -8.764, "lowest empty": 0.44}, "ωB97M-V_dipole_D": 0.02, "ωB97M-V_SMD_solvation_energy_kJ_per_mol": -1906.3, "B3LYP-D4_zero_point_energy_kJ_per_mol": 24.5, "B3LYP-D4_symmetric_stretch_of_the_bonds_to_the_centre_cm⁻¹": 478, "symmetry_number": 24, "searched": {"relaxations by the learned potential": 352, "constitutions ranked by DFT": 2, "forms that DFT began to relax": 4}, "B3LYP-D4_harmonic_wavenumbers_cm⁻¹": "131 140 158 200 206 242 255 259 260 262 262 268 478 484 485", "B3LYP-D4_atoms_Å": "Mn 0.000 0.000 0.000; F -0.220 1.403 1.254; F -1.824 -0.466 0.201; F 0.220 -1.404 -1.253; F 1.825 0.465 -0.200; F -0.516 1.345 -1.602; F 0.516 -1.347 1.604", "its_clusters_with_outer_waters": [{"hydrogen_bonds_given_to_the_outer_waters": 0, "hydrogen_bonds_taken_from_them": 10, "ωB97M-V_charge_on_them_e": -0.72, "B3LYP-D4_bonds_to_the_centre_Å": {"F": [1.873, 1.873, 1.874, 1.874, 2.182, 2.184]}, "ωB97M-V_chemical_potential_less_that_with_no_outer_waters_kJ_per_mol": -103.8}], "the_first_cluster's_B3LYP-D4_atoms_Å": "Mn 0.000 0.000 0.000; F 0.614 1.461 0.999; F -1.721 0.246 0.698; F -0.615 -1.462 -0.999; F 1.708 -0.221 -0.737; F -0.508 1.351 -1.639; F 0.480 -1.363 1.634; O -2.517 0.402 -3.112; H -1.799 0.762 -2.538; H -2.113 -0.382 -3.514; O 1.306 -0.671 4.086; H 0.933 -0.913 3.204; H 1.955 -1.386 4.267; O 2.445 -3.127 -3.276; H 1.609 -2.613 -3.410; H 2.492 -3.719 -4.041; O 2.682 1.338 2.715; H 2.302 0.659 3.320; H 1.949 1.482 2.074; O -3.285 -1.859 1.367; H -2.761 -1.073 1.098; H -2.596 -2.487 1.678; O 0.130 -1.666 -3.561; H 0.435 -0.750 -3.755; H -0.174 -1.615 -2.625; O 3.171 -2.788 4.230; H 3.137 -2.772 3.236; H 4.063 -2.484 4.455; O 3.966 -0.157 0.721; H 3.649 0.377 1.487; H 3.196 -0.135 0.108; O 2.849 -2.603 1.531; H 1.941 -2.213 1.528; H 3.405 -1.838 1.259; O 0.947 1.001 -3.800; H 0.427 1.207 -2.980; H 0.483 1.467 -4.512; O -0.835 3.885 -0.983; H -0.718 2.934 -1.233; H -1.254 4.291 -1.756; O -1.068 -3.416 2.135; H -1.007 -3.566 3.090; H -0.461 -2.650 1.958"}], "run_times": ["a search by a learned potential (OrbMol-v2, with a cheap continuum), with single points and forces by B3LYP-D4 in C-PCM water in PySCF, 2 runs (7 to 9 atoms): 57 to 73 s each on 8 vCPUs (AMD EPYC).", "relaxation of the likeliest forms by B3LYP-D4 in C-PCM water, in PySCF, 4 runs (7 to 9 atoms): 100 to 492 s each on 8 vCPUs (AMD EPYC, Intel Xeon).", "a search by a learned potential (OrbMol-v2, with a cheap continuum and a closed-shell stand-in for the centre), with single points and forces by B3LYP-D4 in C-PCM water in PySCF, 2 runs (7 to 9 atoms): 40 to 87 s each on 8 vCPUs (AMD EPYC, Intel Xeon).", "a search by a learned potential (OrbMol-v2, with a cheap continuum), with single points by B3LYP-D4 in C-PCM water in PySCF (3 atoms): 18 s on 8 vCPUs (AMD EPYC).", "relaxation of the likeliest forms by B3LYP-D4 in C-PCM water, in PySCF (3 atoms): 17 s on 4 vCPUs (AMD EPYC).", "vibrations by B3LYP-D4 in C-PCM water, in PySCF, 4 runs (3 to 9 atoms): 5 to 207 s each on 4 vCPUs (AMD EPYC).", "def2-TZVPD single points in PySCF, in four functionals in SMD water, and in ωB97M-V also in C-PCM and a vacuum, 8 runs (1 to 9 atoms): 8 to 362 s each on 4 vCPUs (AMD EPYC, Intel Xeon).", "a search of outer waters by a learned potential (OrbMol-v2, with a cheap continuum), 6 runs (37 to 45 atoms): 409 to 831 s each on 32 vCPUs (AMD EPYC, Intel Xeon).", "relaxation with outer waters by B3LYP-D4 in C-PCM water, in PySCF, 9 runs (37 to 45 atoms): 219 to 1,726 s each on 16 vCPUs (AMD EPYC).", "a search of outer waters by a learned potential (OrbMol-v2, with a cheap continuum), with a closed-shell stand-in for the centre, 3 runs (42 to 45 atoms): 798 to 1,206 s each on 32 vCPUs (AMD EPYC).", "def2-TZVPD single points in PySCF, in three functionals in SMD water, 3 runs (42 to 45 atoms): 728 to 1,010 s each on 16 vCPUs (AMD EPYC, Intel Xeon).", "vibrations with outer waters by B3LYP-D4 in C-PCM water, in PySCF, 7 runs (37 to 43 atoms): 590 to 1,615 s each on 32 vCPUs (AMD EPYC, Intel Xeon).", "single point by B3LYP-D4 in C-PCM water, in PySCF (1 atoms): 10 s on 4 vCPUs (AMD EPYC).", "def2-TZVPD single points in PySCF, in three functionals in SMD water, 3 runs (37 atoms): 510 to 528 s each on 8 vCPUs (AMD EPYC)."]}